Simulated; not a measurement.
{"subject": "A step of wet etching: the Hf–N bond of Hf(OH)₃–NHHf(OH)₃, attacked in water by F⁻, with 3 further water molecules", "context": "The cluster is a free molecule that stands for one site of the oxidised surface of a nitride of Hf, with no lattice to hold it. A metal starts with at most four neighbours here, fewer than it has in many solids, and so may react far more easily than its film. Its levels include its uptake of water, which is taken to be fast, so they aren't like for like with a nonmetal's. It can take up only the case's own few waters, which it shares with any second metal, so it may still have too few. The etchant is met in ammonium fluoride and buffered HF. Clusters and etchants are crossed systematically, so this needn't be a workable etch, and one step's rate isn't a film's etch rate.", "cluster_smiles": "[OH][Hf]([OH])([OH])[NH:2][Hf:1]([OH])([OH])[OH]", "etchant_smiles": "[F-:3]", "numbered_atoms": "1 is the centre, 2 leaves it, and 3 or an atom like it attacks. Protons on N, O, S and halogens are free to move, so the names are of the starting forms.", "total_charge": -1, "method": {"search": "A learned potential (OrbMol-v2), with a correction for the solvent that we fitted to DFT, searched at random for the complexes, intermediates and saddles, with protons passing directly or by way of the other molecules. It kept only paths on which the named etchant breaks the named bond, though a water may bind the centre too, and which leave the cluster's other bonds whole. So an attack by another of the molecules, on another bond or on a capping group may be faster. It also left out structures with a further bridge to a metal, which can be much lower. Most of that search ran on a quicker network that we taught to copy the potential, which then refined the lowest. A second search tried more of the waters on each metal, and other ways of sharing them and their protons, at the minima and saddles of the likelier paths, and a third did so again at those that then seemed to decide the barrier. DFT converged those that seemed clearly lower, and ωB97M-V chose among them. B3LYP-D4 binds each of a metal's ligands about 10 kJ/mol more weakly than ωB97M-V. That, and its liking for H₃O⁺, were then allowed for in choosing those forms, the paths and the side wells. All structures are closed shells, so no path by way of radicals, or of the solid's own electrons and holes, was searched.", "structures_and_vibrations": "B3LYP-D4 in PySCF, in a C-PCM continuum of water with SMD's radii (but at least 2 Å for metals), then converged the lowest candidates, followed each saddle downhill to both its ends by relaxations in short steps, and gave the vibrations, by differences of its forces. Its basis is def2-SVP on H to F, and def2-TZVP on heavier atoms without the main groups' f functions, with diffuse functions on N, chalcogens and halogens. Every structure, vibration and energy here is from DFT or beyond. ", "energies": "Final energies are single points by PySCF, in the def2-TZVPD basis with density fitting, in SMD's continuum of water at 25 °C, with SMD18's radii for Br and I and at least 2 Å for each metal. Elements past Kr have def2's scalar-relativistic core potentials, and there is no other relativity, no spin–orbit coupling and no counterpoise correction. The second continuum is C-PCM, with 1.2 times the van der Waals radii (1.32 Å for H, and at least 2.4 Å for metals) and no surface tensions. The values in a vacuum are on the same structures. There most ions with two or more negative charges don't bind their last electrons, which only the basis holds in. CCSD(T) is a composite estimate of its basis limit in a vacuum, with ωB97M-V's solvation energy added: Hartree–Fock in quadruple zeta, MP2's correlation extrapolated from triple and quadruple zeta (both by PySCF), and Psi4's DLPNO-CCSD(T) less its local MP2 in triple zeta, with its normal cut-offs, but for a tight one on pairs and looser ones on triples. The bases are jun-cc-pV(n+d)Z for H, B to F and Al to Cl, cc-pwCVnZ for the d block, and aug-cc-pwCVnZ less its highest diffuse shell for the heavier p block, with core potentials from Cu on. The d block's outer cores and the heavier p block's d shells are correlated, and other cores are frozen. On 14 small reactions of ours, the local approximation was 0.014 eV (0.6% of their mean size) from canonical CCSD(T) on average, and at most 0.04 eV (3%), and bound every complex a little too weakly.", "charges_and_bond_orders": "Charges, Wiberg's bond orders (both in intrinsic atomic orbitals) and frontier levels are ωB97M-V's in SMD. Atoms are numbered by their lines in that point's own structure, and angles are in degrees.", "free_energies": "A free energy adds to each method's energy the zero-point and thermal terms of a rigid rotor and harmonic oscillator, with Grimme's free-rotor entropy for soft modes, at 1 mol/L. Each state is the lowest arrangement that was found for it, with no symmetry number or entropy of conformers, so values are for one bond. Changes of conformer and of hydrogen bonds, the moves of protons away from an intermediate's centre or within the reactants' and products' complexes, and a metal's uptake of water are all taken to be fast.", "barriers_and_rates": "The barrier is the largest rise in free energy along the path, from the separate reactants, their complex, or any intermediate that is reached before that rise's top. B3LYP-D4, with estimated thermal terms, judges which minima off the path are so reached. But where such a minimum seemed deep enough to raise the barrier, and its way in lay within about 30 kJ/mol of that top, ωB97M-V at 25 °C settles it for all methods. Every method's barrier is along the path that is lowest by ωB97M-V, which needn't be its own lowest. Rates are Eyring's, with no tunnelling or recrossing. The continuum is that of pure water at 25 °C at every temperature, which is a rough stand-in for a hot or concentrated bath, and its own entropy is counted in the energy. Bringing molecules together costs a gas's entropy here, so a barrier from the separate reactants probably grows too fast with temperature, by roughly 15 kJ/mol in 100 K, and these rates give no reliable activation energy."}, "known_errors": "These calculations missed their check against measurements, in every method. On 31 measured rates of molecules in water, ωB97M-V's barriers are 13 kJ/mol (17%) off on average, which is over a hundredfold in rate. It orders 49 of 53 clearly different pairs of molecules' rates rightly, but its differences are about as far off as the measured ones are large. Against 19 etch rates of Si, Ge and their compounds, each taken as one site's barrier, it's 27 kJ/mol (30%) off, and orders only 16 of 21 clear pairs rightly, so it doesn't predict selectivities. Its 22 activation energies are 30 kJ/mol (51%) too low on average. No molecule tested an oxidation, fluoride's attack on Si, or any bond of Si or Ge but Si–O, and nothing tested HfO₂, ZrO₂, a low-k film or any III–V compound but AlN. For metals, ωB97M-V's barriers are 15 kJ/mol (29%) too low on average for eight exchanges on dissolved Al and Ga. Against nine etch rates of metals' oxides they are 44 (54%) too low, and order only 8 of 14 clear pairs rightly. In our own tests, three new searches in place of the one, with an earlier and less thorough way of following them up, moved 102 barriers by 4 kJ/mol (6%) on average, 13 of them by over 10, and by at most 26. Converging and vibrating the structures again in a triple-zeta basis on every atom moved 21 smaller cases' barriers by 1.2 kJ/mol (1.4%) on average, and by at most 4. The forces leave out the grid's response. Adding it, on a finer grid, moved 34 structures' free energies by 0.3 kJ/mol on average (0.4% of a typical barrier), and by at most 3.", "separate_reactants": {"about": "The zero of every level is the cluster alone at 1 mol/L, and the etchant together with its waters at 1 mol/L, each in the continuum. Its metal has taken up no more water there, so the other levels include any that it then binds.", "cluster": {"centre": "Hf6", "centre's_charge": 1.81, "centre's_neighbours": [{"atoms": "Hf6–N5", "group": "NH(Hf), which leaves", "length_ang": 2.059, "bond_order": 0.9, "charge": -1.08, "hydrogen_bonds_accepted": 0}, {"atoms": "Hf6–O7", "group": "OH", "length_ang": 1.986, "bond_order": 0.88, "charge": -0.89, "hydrogen_bonds_accepted": 0, "angle_from_the_leaving_atom": 102}, {"atoms": "Hf6–O8", "group": "OH", "length_ang": 2.0, "bond_order": 0.86, "charge": -0.87, "hydrogen_bonds_accepted": 0, "angle_from_the_leaving_atom": 110}, {"atoms": "Hf6–O9", "group": "OH", "length_ang": 2.008, "bond_order": 0.83, "charge": -0.89, "hydrogen_bonds_accepted": 0, "angle_from_the_leaving_atom": 111}], "highest_filled_eV": -9.522, "lowest_empty_eV": 0.523}, "etchant_with_its_waters": {"molecules": "F⁻ + 3 H₂O", "highest_filled_eV": -11.043, "imaginary_modes_counted_as_real_per_cm": ["44i"]}}, "mechanism": "binding first: the metal takes a new group, beside its waters or in place of one, and the bond breaks afterwards", "lowest_path_found": [{"point": "the reactants' complex", "molecules": "Hf₂H₁₃NO₉ + F⁻", "free_energy_at_25_C_kJ_per_mol": {"ωB97M-V": -133.8, "PBE0-D3(BJ)": -111.3, "r²SCAN-D4": -133.1, "LC-ωPBE-D3(BJ)": -131.4, "ωB97M-V in C-PCM": -169.6}, "energy_without_thermal_terms_by_ωB97M-V_kJ_per_mol": -238.6, "centre": "Hf6", "centre's_charge": 1.79, "centre's_neighbours": [{"atoms": "Hf6–N5", "group": "NH₂(Hf), which leaves", "length_ang": 2.251, "bond_order": 0.51, "charge": -0.99, "hydrogen_bonds_accepted": 0}, {"atoms": "Hf6–O7", "group": "OH", "length_ang": 2.0, "bond_order": 0.89, "charge": -0.85, "hydrogen_bonds_accepted": 0, "angle_from_the_leaving_atom": 118}, {"atoms": "Hf6–O8", "group": "OH", "length_ang": 2.105, "bond_order": 0.62, "charge": -0.9, "hydrogen_bonds_accepted": 1, "angle_from_the_leaving_atom": 77}, {"atoms": "Hf6–O9", "group": "OH", "length_ang": 2.008, "bond_order": 0.84, "charge": -0.92, "hydrogen_bonds_accepted": 0, "angle_from_the_leaving_atom": 131}, {"atoms": "Hf6–O12", "group": "OH", "length_ang": 2.099, "bond_order": 0.63, "charge": -0.9, "hydrogen_bonds_accepted": 1, "angle_from_the_leaving_atom": 78}]}, {"point": "saddle 1", "what": "Between the two ends of its descents, Hf6–F10 forms and H21 moves from F10 to O11.", "unstable_mode_per_cm": "117i", "that_mode_mostly_changes": ["Hf6–F10"], "free_energy_at_25_C_kJ_per_mol": {"ωB97M-V": -125.9, "PBE0-D3(BJ)": -101.2, "r²SCAN-D4": -124.7, "LC-ωPBE-D3(BJ)": -126.0, "ωB97M-V in C-PCM": -170.8}, "energy_without_thermal_terms_by_ωB97M-V_kJ_per_mol": -205.6, "centre": "Hf6", "centre's_charge": 1.75, "centre's_neighbours": [{"atoms": "Hf6–N5", "group": "NH₂(Hf), which leaves", "length_ang": 2.29, "bond_order": 0.45, "charge": -0.99, "hydrogen_bonds_accepted": 0}, {"atoms": "Hf6–O7", "group": "OH", "length_ang": 2.005, "bond_order": 0.85, "charge": -0.88, "hydrogen_bonds_accepted": 0, "angle_from_the_leaving_atom": 93}, {"atoms": "Hf6–O8", "group": "OH", "length_ang": 2.034, "bond_order": 0.8, "charge": -0.89, "hydrogen_bonds_accepted": 0, "angle_from_the_leaving_atom": 164}, {"atoms": "Hf6–O9", "group": "OH", "length_ang": 2.096, "bond_order": 0.61, "charge": -0.87, "hydrogen_bonds_accepted": 1, "angle_from_the_leaving_atom": 78}, {"atoms": "Hf6–F10", "group": "F", "length_ang": 3.294, "bond_order": 0.05, "charge": -0.68, "hydrogen_bonds_accepted": 1, "angle_from_the_leaving_atom": 92}, {"atoms": "Hf6–O12", "group": "OH", "length_ang": 2.023, "bond_order": 0.8, "charge": -0.91, "hydrogen_bonds_accepted": 0, "angle_from_the_leaving_atom": 86}], "other_changing_bonds": [{"atoms": "F10–H21", "length_ang": 1.154, "bond_order": 0.39}, {"atoms": "O11–H21", "length_ang": 1.191, "bond_order": 0.44}], "other_imaginary_modes_counted_as_real_per_cm": ["66i"]}, {"point": "intermediate 1", "what": "an intermediate with the bond whole, and a new group other than water on the metal", "molecules": "Hf₂H₁₃NO₉F⁻", "free_energy_at_25_C_kJ_per_mol": {"ωB97M-V": -198.4, "PBE0-D3(BJ)": -164.1, "r²SCAN-D4": -189.2, "LC-ωPBE-D3(BJ)": -195.8, "ωB97M-V in C-PCM": -254.3}, "energy_without_thermal_terms_by_ωB97M-V_kJ_per_mol": -285.5, "centre": "Hf6", "centre's_charge": 1.73, "centre's_neighbours": [{"atoms": "Hf6–N5", "group": "NH₂(Hf), which leaves", "length_ang": 2.288, "bond_order": 0.45, "charge": -1.0, "hydrogen_bonds_accepted": 0}, {"atoms": "Hf6–O7", "group": "OH", "length_ang": 2.043, "bond_order": 0.78, "charge": -0.9, "hydrogen_bonds_accepted": 0, "angle_from_the_leaving_atom": 162}, {"atoms": "Hf6–O8", "group": "OH", "length_ang": 2.098, "bond_order": 0.6, "charge": -0.88, "hydrogen_bonds_accepted": 1, "angle_from_the_leaving_atom": 83}, {"atoms": "Hf6–O9", "group": "OH", "length_ang": 2.03, "bond_order": 0.81, "charge": -0.89, "hydrogen_bonds_accepted": 0, "angle_from_the_leaving_atom": 99}, {"atoms": "Hf6–F10", "group": "F", "length_ang": 2.036, "bond_order": 0.6, "charge": -0.62, "hydrogen_bonds_accepted": 0, "angle_from_the_leaving_atom": 87}, {"atoms": "Hf6–O12", "group": "OH₂", "length_ang": 2.288, "bond_order": 0.34, "charge": -0.74, "hydrogen_bonds_accepted": 0, "angle_from_the_leaving_atom": 79}]}, {"point": "saddle 2", "what": "Between the two ends of its descents, Hf6–N5 breaks.", "unstable_mode_per_cm": "67i", "that_mode_mostly_changes": ["N5–Hf6"], "free_energy_at_25_C_kJ_per_mol": {"ωB97M-V": -136.1, "PBE0-D3(BJ)": -106.6, "r²SCAN-D4": -131.2, "LC-ωPBE-D3(BJ)": -129.8, "ωB97M-V in C-PCM": -187.9}, "energy_without_thermal_terms_by_ωB97M-V_kJ_per_mol": -220.1, "centre": "Hf6", "centre's_charge": 1.79, "centre's_neighbours": [{"atoms": "Hf6–N5", "group": "NH₂(Hf), which leaves", "length_ang": 3.458, "bond_order": 0.05, "charge": -1.02, "hydrogen_bonds_accepted": 0}, {"atoms": "Hf6–O7", "group": "OH", "length_ang": 2.033, "bond_order": 0.76, "charge": -0.91, "hydrogen_bonds_accepted": 0, "angle_from_the_leaving_atom": 67}, {"atoms": "Hf6–O8", "group": "OH", "length_ang": 2.086, "bond_order": 0.62, "charge": -0.87, "hydrogen_bonds_accepted": 1, "angle_from_the_leaving_atom": 73}, {"atoms": "Hf6–O9", "group": "OH", "length_ang": 2.006, "bond_order": 0.85, "charge": -0.87, "hydrogen_bonds_accepted": 0, "angle_from_the_leaving_atom": 176}, {"atoms": "Hf6–F10", "group": "F", "length_ang": 2.03, "bond_order": 0.62, "charge": -0.62, "hydrogen_bonds_accepted": 0, "angle_from_the_leaving_atom": 90}, {"atoms": "Hf6–O12", "group": "OH", "length_ang": 2.082, "bond_order": 0.64, "charge": -0.87, "hydrogen_bonds_accepted": 1, "angle_from_the_leaving_atom": 79}]}, {"point": "the products' complex", "molecules": "HfH₉NO₅ + HfH₄O₄F⁻", "free_energy_at_25_C_kJ_per_mol": {"ωB97M-V": -221.7, "PBE0-D3(BJ)": -195.5, "r²SCAN-D4": -220.6, "LC-ωPBE-D3(BJ)": -219.9, "ωB97M-V in C-PCM": -267.9}, "energy_without_thermal_terms_by_ωB97M-V_kJ_per_mol": -312.7, "centre": "Hf6", "centre's_charge": 1.8, "centre's_neighbours": [{"atoms": "Hf6–N5", "group": "NH₃(Hf), which leaves", "length_ang": 6.379, "bond_order": 0, "charge": -0.81, "hydrogen_bonds_accepted": 0}, {"atoms": "Hf6–O7", "group": "OH", "length_ang": 2.043, "bond_order": 0.77, "charge": -0.91, "hydrogen_bonds_accepted": 0}, {"atoms": "Hf6–O8", "group": "OH", "length_ang": 1.997, "bond_order": 0.85, "charge": -0.92, "hydrogen_bonds_accepted": 0}, {"atoms": "Hf6–O9", "group": "OH", "length_ang": 2.051, "bond_order": 0.7, "charge": -0.9, "hydrogen_bonds_accepted": 1}, {"atoms": "Hf6–F10", "group": "F", "length_ang": 2.033, "bond_order": 0.61, "charge": -0.62, "hydrogen_bonds_accepted": 0}, {"atoms": "Hf6–O12", "group": "OH", "length_ang": 2.105, "bond_order": 0.59, "charge": -0.88, "hydrogen_bonds_accepted": 1}]}], "barrier": {"at_25_C_kJ_per_mol": {"ωB97M-V": 62.3, "PBE0-D3(BJ)": 57.5, "r²SCAN-D4": 58.0, "LC-ωPBE-D3(BJ)": 66.0, "ωB97M-V in C-PCM": 66.4}, "range_over_the_methods_kJ_per_mol": 8.9, "that_range_as_percent_of_ωB97M-V's_barrier": 14, "by_ωB97M-V_it_runs": "from intermediate 1 to saddle 2", "its_parts_by_ωB97M-V_kJ_per_mol": {"energy_in_a_vacuum": 64.0, "the_continuum": 1.5, "zero_point_energy": -2.6, "thermal_enthalpy": -0.2, "minus_T_times_entropy": -0.4}, "the_same_rise_by_the_structures'_B3LYP-D4_kJ_per_mol": 53.3}, "rates": [{"celsius": 25, "barrier_by_ωB97M-V_kJ_per_mol": 62.3, "log10_of_the_rate_per_second_with_1_mol_per_L_of_etchant": {"ωB97M-V": 1.9, "PBE0-D3(BJ)": 2.7, "r²SCAN-D4": 2.6, "LC-ωPBE-D3(BJ)": 1.2, "ωB97M-V in C-PCM": 1.2}}, {"celsius": 80, "barrier_by_ωB97M-V_kJ_per_mol": 62.3, "log10_of_the_rate_per_second_with_1_mol_per_L_of_etchant": {"ωB97M-V": 3.7, "PBE0-D3(BJ)": 4.4, "r²SCAN-D4": 4.3, "LC-ωPBE-D3(BJ)": 3.1, "ωB97M-V in C-PCM": 3.0}}], "net_reaction": {"about": "That bond's reaction with the neutral reagent, between separate molecules in the continuum with no explicit water, each at 1 mol/L but for water, which is pure. Against eight measured equilibria, ωB97M-V's net reactions are 28 kJ/mol (109%) too favourable for the four in which HF replaces a borate's OH, and 6 (47%) off on average for the rest. Against the NBS tables (Wagman et al., J. Phys. Chem. Ref. Data 11, Suppl. 2, 1982), ωB97M-V in SMD hydrates a lone HF 14 kJ/mol (43%) too weakly, and a water 4 kJ/mol (16%) too strongly, which by itself makes the side with HF too high.", "smiles": "F + [OH][Hf]([OH])([OH])[NH][Hf]([OH])([OH])[OH] >> [NH2][Hf]([OH])([OH])[OH] + [OH][Hf]([OH])([OH])[F]", "free_energy_at_25_C_kJ_per_mol": {"ωB97M-V": -119.1, "PBE0-D3(BJ)": -113.5, "r²SCAN-D4": -119.6, "LC-ωPBE-D3(BJ)": -123.5, "CCSD(T)": -112.6, "ωB97M-V in C-PCM": -116.0}, "energy_without_thermal_terms_by_ωB97M-V_kJ_per_mol": -100.9}, "starts_in_the_search": 11165, "series": ["M(OH)₃–NHM(OH)₃, in which what changes is the element M", "Hf(OH)₃–NHHf(OH)₃ with each etchant"], "structures_ang": {"the separate cluster": ["O 2.232 0.226 0.651", "Hf 1.220 0.560 -1.059", "O 1.689 -0.784 -2.447", "O 1.539 2.410 -1.740", "N -0.755 0.407 -0.520", "Hf -1.513 -0.475 1.179", "O 0.118 -0.719 2.287", "O -2.917 0.690 1.996", "O -2.389 -2.227 0.737", "H 3.111 -0.177 0.692", "H 1.105 -1.421 -2.881", "H 1.781 2.649 -2.646", "H -1.417 0.943 -1.093", "H 0.967 -0.441 1.878", "H -2.789 1.306 2.732", "H -1.982 -2.946 0.234"], "the reactants' complex": ["O 0.838 -1.784 2.838", "Hf 1.362 -0.618 1.264", "O 2.860 -1.731 0.503", "O 2.490 0.773 2.191", "N 1.194 0.758 -0.586", "Hf -0.774 1.068 -1.634", "O -0.803 2.323 -3.192", "O -0.895 2.411 -0.017", "O -2.609 0.346 -1.258", "F -2.352 -1.201 0.944", "O -0.588 0.457 1.767", "O -0.139 -0.773 -2.418", "O -0.070 -1.910 0.011", "H 0.028 -1.730 3.361", "H 2.757 -2.521 -0.044", "H 2.562 0.895 3.146", "H 1.879 0.397 -1.256", "H -0.899 2.053 -4.116", "H -1.753 2.844 0.096", "H -2.669 -0.247 -0.469", "H -1.368 -0.142 1.539", "H 1.556 1.669 -0.289", "H -0.787 -1.226 -2.978", "H -0.730 1.285 1.219", "H -0.076 -1.639 -0.952", "H -1.013 -1.759 0.330"], "saddle 1": ["O -2.518 -1.377 1.770", "Hf -0.515 -1.266 1.467", "O 0.033 -3.210 1.721", "O -0.112 -0.767 3.405", "N -0.354 0.946 0.917", "Hf 0.085 1.820 -1.153", "O -0.231 3.706 -0.547", "O 0.805 2.155 -3.026", "O 1.966 1.094 -0.580", "F 0.532 -1.185 -2.426", "O -0.978 -1.565 -0.673", "O -1.704 1.055 -1.705", "O 1.639 -1.055 0.756", "H -3.146 -1.530 1.052", "H 0.888 -3.616 1.526", "H -0.254 0.112 3.781", "H -1.259 1.338 1.204", "H 0.092 4.471 -1.044", "H 1.707 2.095 -3.367", "H 2.653 1.084 -1.261", "H -0.205 -1.397 -1.564", "H 0.323 1.358 1.567", "H -1.834 0.121 -1.459", "H -1.526 -2.336 -0.882", "H 1.856 -0.230 0.185", "H 2.056 -1.821 0.335"], "intermediate 1": ["O 0.912 0.495 3.516", "Hf 1.266 0.605 1.524", "O 2.527 -1.025 1.565", "O 2.679 2.093 1.588", "N -0.429 -0.793 0.832", "Hf -1.668 -1.015 -1.078", "O -2.684 -0.580 -2.798", "O 0.217 -0.967 -1.998", "O -1.829 -3.038 -1.125", "F -3.310 -0.943 0.124", "O 1.724 0.652 -0.732", "O -1.603 1.264 -0.884", "O -0.280 2.014 1.135", "H 1.326 -0.148 4.107", "H 2.816 -1.522 0.790", "H 2.935 2.635 0.831", "H -0.058 -1.735 0.999", "H -2.757 0.291 -3.209", "H 0.267 -0.910 -2.962", "H -1.188 -3.593 -1.591", "H 2.654 0.534 -0.973", "H -1.137 -0.673 1.565", "H -1.105 1.647 -0.062", "H 1.177 -0.001 -1.302", "H -2.424 1.763 -0.996", "H -0.029 2.948 1.134"], "saddle 2": ["O 0.819 -0.643 1.684", "Hf 1.150 -1.816 -0.292", "O 1.550 0.224 -1.248", "O 3.144 -1.633 0.259", "N -0.910 -1.333 -0.394", "Hf -1.700 1.993 0.124", "O -2.730 0.740 1.350", "O -0.353 1.929 -1.468", "O -2.148 3.899 0.562", "F -3.151 1.857 -1.289", "O 1.292 -2.538 -2.189", "O -0.059 1.782 1.386", "O 1.048 -3.616 0.672", "H 0.733 2.314 1.219", "H 2.383 0.688 -1.087", "H 3.550 -0.874 0.697", "H -1.514 -0.993 0.354", "H -3.435 0.147 1.056", "H 0.812 0.922 -1.349", "H -1.747 4.343 1.323", "H 1.191 -3.481 -2.380", "H -1.486 -1.459 -1.227", "H 1.598 -0.598 2.259", "H 0.473 0.309 1.594", "H 0.202 -4.078 0.750", "H -0.712 1.913 -2.366"], "the products' complex": ["O 0.167 2.856 2.304", "Hf 0.078 0.967 1.548", "O -0.441 0.106 3.331", "O -1.755 1.072 0.710", "N 2.308 0.513 2.382", "Hf -1.353 -0.544 -2.734", "O -0.976 -1.671 -4.395", "O -0.182 1.064 -2.557", "O -2.715 -0.790 -1.220", "F -2.758 0.431 -3.834", "O 0.279 -1.207 0.838", "O -0.102 -1.817 -1.617", "O 1.145 1.350 -0.187", "H 0.449 3.606 1.762", "H 0.089 -0.423 3.940", "H -2.127 0.434 0.064", "H 2.384 0.682 3.388", "H -0.409 -2.451 -4.324", "H 0.319 1.196 -1.711", "H -2.734 -1.613 -0.712", "H -0.191 -1.867 1.370", "H 3.032 1.083 1.936", "H 2.578 -0.464 2.234", "H 0.139 -1.462 -0.147", "H 0.704 -2.169 -2.020", "H 2.069 1.118 -0.349"]}, "run_times": ["search by a learned potential (OrbMol-v2) plus a model of solvation (26 atoms): 598 s on 32 vCPUs (AMD EPYC).", "convergence of saddles, with the descents to their ends, by B3LYP-D4 in C-PCM water, in PySCF, 3 runs (26 atoms): 783 to 1,170 s each on 16 vCPUs (AMD EPYC).", "relaxation of the lowest candidates by B3LYP-D4 in C-PCM water, in PySCF, 3 runs (26 atoms): 614 to 695 s each on 16 vCPUs (AMD EPYC).", "search by a learned potential (OrbMol-v2) plus a model of solvation, 7 runs (10 to 26 atoms): 53 to 1,321 s each on 16 vCPUs (AMD EPYC, Intel Xeon).", "vibrations by B3LYP-D4 in C-PCM water, in PySCF, 5 runs (26 atoms): 578 to 845 s each on 32 vCPUs (AMD EPYC, Intel Xeon).", "def2-TZVPD single points in PySCF, in four functionals in SMD water, and in ωB97M-V also in C-PCM and a vacuum, 6 runs (26 atoms): 651 to 1,108 s each on 8 vCPUs (AMD EPYC, Intel Xeon).", "relaxation of the lowest candidates by B3LYP-D4 in C-PCM water, in PySCF (16 atoms): 346 s on 8 vCPUs (AMD EPYC).", "vibrations by B3LYP-D4 in C-PCM water, in PySCF (16 atoms): 328 s on 16 vCPUs (AMD EPYC).", "relaxation of the lowest candidates by B3LYP-D4 in C-PCM water, in PySCF, 5 runs (2 to 10 atoms): 12 to 279 s each on 4 vCPUs (AMD EPYC, Intel Xeon).", "vibrations by B3LYP-D4 in C-PCM water, in PySCF, 5 runs (2 to 10 atoms): 7 to 259 s each on 4 vCPUs (AMD EPYC, Intel Xeon).", "search by a learned potential (OrbMol-v2) plus a model of solvation, 3 runs (2 to 10 atoms): 11 to 249 s each on 4 vCPUs (AMD EPYC).", "def2-TZVPD single points in PySCF, in four functionals in SMD water, and in ωB97M-V also in C-PCM and a vacuum, 6 runs (2 to 16 atoms): 11 to 563 s each on 4 vCPUs (AMD EPYC, Intel Xeon)."]}